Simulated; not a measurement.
{"formula": "ScAl3", "space_group": "Pm-3m", "property": "Raman spectrum", "method": {"name": "harmonic modes at Γ, from force constants by perturbation theory in r²SCAN", "program": "The DFT code, with our own scripts for the modes and their symmetries", "known_error": "In our tests on 8 metals, half of 23 measured Raman lines were met within 2.1%, but three were 13 to 15% off."}, "notes": ["The k-points can move a metal's low modes far: in our tests a denser mesh raised one by half in one metal, and made a large imaginary one real in another."], "caution": "The crystal's structure or ground state is in some doubt; see the notes after the results.", "structure": {"cell": {"a": 4.086}, "sites": [["Sc", "1a", 0, 0, 0], ["Al", "3c", 0, 0.5, 0.5]], "relaxed_in": "r²SCAN", "starting_structure": "a calculated one from the Materials Project"}, "values": {"lines_allowed_by_symmetry": 0, "strongest_line_cm-1": null, "strongest_line_percent_of_area": null, "strongest_line_efficiency_1e-9_per_cm_per_sr": 0, "total_efficiency_1e-9_per_cm_per_sr": 0, "lines": [], "optical_modes_by_where_symmetry_allows_them": {"infrared": "2T1u", "neither Raman nor infrared": "T2u"}}, "ground_state": {"method": "r²SCAN", "program": "dft", "energy_above_hull_meV_per_atom": 0, "magnetic_order": "none"}, "notes_on_the_results": {"notes": ["There is no first-order Raman line. Weaker scattering by pairs of phonons isn't calculated.", "A separate calculation of its harmonic spectrum, by frozen waves, found no imaginary mode at its own wavevectors.", "The remaining notes are on the crystal's structure and ground state.", "Learned potentials relaxed some other structures of this formula and put them higher, and DFT didn't calculate them, so one may still be lower."]}, "run_times": {"this_property": ["r²SCAN DFPT Γ-point phonons with their ground state (4 atoms, 3,456 k-points): 54 s on 16 vCPUs (AMD EPYC)."]}}